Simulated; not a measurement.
{"formula": "Ca4PbSn", "space_group": "P4/mmm", "property": "effective masses", "method": {"name": "r²SCAN without spin–orbit coupling or phonons, as the bare bands' conductivity masses, averaged over each edge's carriers at 300 K", "program": "The DFT code and BoltzTraP2 26.3.1", "known_error": "Without spin–orbit coupling, masses in compounds of Tl, Pb, Bi, Po or At can be far off, and in our tests on two lead chalcogenides were about four times the measured ones or more."}, "notes": ["A carrier's mass is the harmonic mean over directions.", "The distance to the next band is the least at one k-point, among the states within 0.1 eV of the edge.", "Spin–orbit coupling on its heavy atoms can change the masses markedly.", "The remaining notes are on the crystal's structure and ground state.", "The ground state's two gaps alone don't show whether spin–orbit coupling has inverted the bands.", "Without spin–orbit coupling, the gap in r²SCAN of a compound of Pb, Bi or Po can be far wider than the real one, as it is in PbTe and Bi₂Te₃.", "With spin–orbit coupling a gap in r²SCAN is usually too narrow, unless the bands are inverted, so it needn't be nearer the real one than the gap without."], "values": {"electron_mass_mₑ": 0.46, "electron_masses_by_direction_mₑ": {"in the ab plane": 0.47, "along c": 0.44}, "electron_density_of_states_mass_mₑ": 0.51, "effective_density_of_conduction_states_at_300_K_per_cm3": 9.2e+18, "conduction_bottom_at": "M", "distance_to_the_next_conduction_band_eV": 0.07, "hole_mass_mₑ": 2.8, "hole_masses_by_direction_mₑ": {"in the ab plane": 2.3, "along c": 5.7}, "hole_density_of_states_mass_mₑ": 9.0, "effective_density_of_valence_states_at_300_K_per_cm3": 6.7e+20, "valence_top_at": "R", "distance_to_the_next_valence_band_eV": 0.0}, "structure": {"cell": {"a": 5.35, "c": 7.566}, "sites": [["Ca", "4i", 0, 0.5, 0.2509], ["Pb", "1a", 0, 0, 0], ["Sn", "1d", 0.5, 0.5, 0.5]], "relaxed_in": "r²SCAN", "starting_structure": "a calculated one from the Alexandria database"}, "ground_state": {"method": "r²SCAN", "program": "dft", "energy_above_hull_meV_per_atom": 14, "magnetic_order": "none"}, "run_times": {"this_property": ["r²SCAN single point with band energies, 2 runs (6 atoms, 96 k-points): 10 s (bands at 1 k-point) and 11 s (bands at 39 k-points) on 4 vCPUs (Intel Xeon).", "r²SCAN single point with band energies, 5 runs (6 atoms, 96 k-points): from 4 s (bands at 253 k-points) to 11 s (bands at 320 k-points) on 16 vCPUs, summing to 36 s.", "BoltzTraP2, band interpolation and Boltzmann transport (6 atoms, 7 bands, 707 irreducible k-points): 16 s on 4 vCPUs (AMD EPYC).", "Together these used 12 vCPU-minutes."]}}